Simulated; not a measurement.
{"formula": "CaAuSi", "space_group": "Pnma", "property": "Bader charges", "method": {"name": "r²SCAN, with Bader's analysis of the density", "program": "our DFT code", "known_error": "In our tests on over 100 crystals, our DFT code's and VASP's mean charges of an element differed by 0.01 e in the median, and by about 0.3 e at most, in perchlorates, where our DFT code's match a calculation with all the electrons."}, "notes": ["A Bader charge is not an oxidation state: in a salt it's usually smaller, and in an alloy it also counts how the atoms share the space.", "Our own script averages the atoms' charges, and gives any maximum of the density on a bond between two like atoms of a non-metal or metalloid to those atoms.", "Electrons between the atoms, as in an electride, count as an atom's unless the density has a maximum there.", "The values leave out spin–orbit coupling."], "values": {"mean_charges_e": {"Ca": 1.4, "Au": -1.28, "Si": -0.12}, "mean_basin_volumes_Å3": {"Ca": 13.1, "Au": 27.2, "Si": 19.8}}, "structure": {"cell": {"a": 7.236, "b": 4.387, "c": 7.586}, "sites": [["Ca", "4c", -0.0001, 0.25, 0.2014], ["Au", "4c", 0.1954, 0.25, 0.5833], ["Si", "4c", 0.3087, 0.25, 0.9103]], "relaxed_in": "r²SCAN", "starting_structure": "a calculated one from the Open Quantum Materials Database"}, "ground_state": {"method": "r²SCAN", "program": "our DFT code", "energy_above_hull_meV_per_atom": 42, "magnetic_order": "none"}, "notes_on_the_results": {"notes": ["The remaining notes are on the crystal's structure and ground state.", "The crystal lies 42 meV per atom above another structure of this formula, one from OQMD in space group Imm2."]}, "run_times": {"this_property": ["Our DFT code, r²SCAN single point with Bader charges (12 atoms, 400 k-points): 13 s on 16 vCPUs (Intel Xeon)."]}}